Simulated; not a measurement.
{"property": "capture of carriers at a defect's level", "host": "monoclinic HfO₂", "formula": "HfO2", "space_group": "P2_1/c", "defect": "Mg on a site of Hf next to W on a site of Hf", "symbol": "Mg_Hf–W_Hf", "level": "(+2/+1)", "method": "Every value is calculated by DFT, and not measured, in our plane-wave PAW DFT code. Each is under its method's name: the screened hybrid HSE06; DD-r²SCAN, which is r²SCAN with a share of 1/ε∞ = 0.22 of unscreened exact exchange; the middle-range hybrid HISS; or plain r²SCAN, whose gap is too narrow. The cell has 144 sites, on r²SCAN's lattice, with one mean-value k-point and smooth cutoffs centred on 510 eV (HSE06 and HISS) and 540 eV (DD-r²SCAN and r²SCAN). Each charge's start came from a search of many sites, shapes and spins in r²SCAN and HSE06, on an earlier build. HSE06 relaxed those starts. To find two states that a downhill path joins, one charge's structure is then given the other charge and relaxed. Each method relaxed both states at those spins, and followed each along the line through the minima, with closed shells kept unpolarised. Lower electronic states were searched for at both minima's structures, and not at the other points. The points take a looser SCF tolerance than the default, which moved a test's energy by under 0.2 meV. Where the carrier leaves its orbital on the defect, the difference of the two curves is extended as a straight line. Levels have Kumagai and Oba's correction (Phys. Rev. B 89, 195205), and count from that method's own band edges. The ions beyond the cell are added, as a second vibration that a point charge displaces, to the relaxation energies, Huang–Rhys factors, light, barriers and cross-sections. Cross-sections follow Alkauskas, Yan and Van de Walle (Phys. Rev. B 90, 075202), on each method's anharmonic curves. All take HSE06's electron–phonon coupling with the bands within 26 meV of the edge, uncorrected for the cell's charge, and a point charge's Sommerfeld factor at HSE06's harmonic mean mass. That analysis is by our own code. There is no spin–orbit coupling, dispersion term, vibrational entropy or narrowing of the gap by vibrations.", "lab_check": {"result": "This kind missed most of the marks that were set before it was compared with measurements. Only its levels passed. The figures are HSE06's, mostly for Si, Ge and GaN, and no gate oxide or silicon nitride was checked.", "levels": "Passed in HSE06 and DD-r²SCAN, and missed in the other two. 55 of 57 were found, and missed by 0.13 eV on average (10% of the gap), and by up to 0.67. DD-r²SCAN's missed by 0.13, HISS's by 0.18 and r²SCAN's by 0.28. Differences within a host missed by 0.14 eV, which is 90% of their mean size, though those over 0.2 eV had the right sign in 93% of pairs. The only three in oxides (Ga₂O₃ and ZnO) were all about 0.4 eV too shallow (34 to 71% of their depth). HSE06's gaps of GaN and AlN are 8% too narrow, and the other hybrids' 5 to 16% too wide. Oxides' gaps may be further off.", "relaxation_energies": "Missed. 20 were too large by 0.17 eV on average (53% of the measured mean), as an offset and not a factor, and the other hybrids' were larger still. In GaN about 0.07 eV of that comes from how the measured ones are defined. Changes within a host were good to 28%, and those over 0.1 eV had the right sign in 96% of pairs. Ten phonon energies were 37% too low, largely as they leave out the ions beyond the cell.", "light": "Missed. All 16 energies were too low, by 0.45 eV on average (17%; DD-r²SCAN's missed by 12% and HISS's by 11%) and by up to 1.3 in ZnO, though changes over 0.2 eV within a host all had the right sign. Ten widths in GaN were within 11% on average, but their order was unreliable.", "cross_sections": "Missed badly. 30 of 44 got a value. The 16 that release under three times their relaxation energy were off by a median factor of 10, and by up to 10⁵. The other 14 were off by a median factor of about 6,000, and by up to 10¹⁰ or more, nearly all too low, as were all 7 at attractive centres.", "barriers": "Missed. The cross-sections' own had a value for only 11, which missed by 0.02 eV on average, or as much as their size. Of the 16 classical barriers on the curves, 8 were under 0.1 eV, and the rest were 0.12 to 2.3 eV. So a high barrier or a small cross-section here doesn't show that the real capture is slow."}, "known_error": "A random sample, of 69 levels of 25 defects, was repeated in HSE06 in a cell about twice as large, at one k-point. In gaps over 2 eV the levels moved by 0.3% of the gap on average, the relaxation energies by 1.5% of their mean and the barriers by 5% of theirs. In narrower gaps those were 1.3%, 7% and 27%, the last mostly in a few cases. Cross-sections typically moved under twofold, but at worst by over 10⁵ (in Ge). By the later, fuller set of those repeats, about one in nine distances between the minima, and one in seven Huang–Rhys factors, moved by 10% or more. Searching 26 crossings in all coordinates changed their barriers by about 20% of their mean, and lowered 5 by over 0.1 eV. In a small cell, VASP's HSE06 repeated 172 sums of the two relaxation energies to 0.3% of their mean in the wider gaps, and to 0.5% in the narrower. In one more it ended in another electronic state, and was 55% higher. A barrier that rests on an extended curve is rough. Searching 61 defects again, with three times the random moves, found a lower state at 7 of their 183 stable charges (4%).", "definitions": "Q is the mass-weighted distance along the straight line from the higher charge's minimum (x = 0) to the lower's (x = 1). A charge's relaxation energy is its energy at the other's structure above its own minimum. Its phonon energy is from the cell's curvature along Q about that minimum, and its Huang–Rhys factor counts the phonons in its relaxation. A barrier on the curves is the least classical energy at which the two states meet, with the carrier at its band's edge. Tunnelling or a crossing off the line can make a real activation energy far lower, and a repulsive centre's field adds to it. Marcus's is (released − λ)²/4λ, for the mean relaxation energy λ, where the two are within twofold. A capture is inverted if it releases more than the final charge's relaxation energy. Light's energies are vertical ones, between the level and that band's edge. They're given where they lie in the gap and both charges keep the carrier on the defect, and don't show that it glows. A width is at half height, for a Gaussian. It takes one vibration along the line for all those in the cell, and so is narrower than they would give wherever soft and stiff ones both take part. A cross-section is for direct capture by many phonons alone, into one final structure, and is the coefficient over √(3kT/m), with the density-of-states mass. It leaves out capture through excited or hydrogen-like states, other vibrations, Auger capture and light, so a real one can be far larger. The carrier is taken to be in its band, though many oxides trap holes by themselves. A host's atom between the sites, with an empty site beside it, has sometimes just swung aside by about 1 Å, with its bonds whole. A small v is a vacancy.", "notes_with_values_in_HSE06_unless_they_name_another_method": ["In this host HSE06 traps a hole with no defect, about 0.11 eV from its band's edge. So a defect binds one only by as much as its level is deeper than that.", "Some of these results are doubtful; see the notes after them."], "band_gap_eV": {"HSE06": 5.72, "DD-r²SCAN": 6.58, "HISS": 6.58, "r²SCAN": 4.59}, "level_above_valence_band_eV": {"HSE06": 2.93, "DD-r²SCAN": 3.27, "HISS": 3.27, "r²SCAN": 2.34}, "distance_between_the_minima_u½Å": {"HSE06": 1.57, "DD-r²SCAN": 1.6, "HISS": 1.57, "r²SCAN": 1.52}, "longest_move_of_an_atom_Å": {"HSE06": 0.11, "DD-r²SCAN": 0.12, "HISS": 0.11, "r²SCAN": 0.1}, "part_of_each_relaxation_energy_from_ions_beyond_the_cell_eV": 0.28, "states": [{"charge": 2, "net_spin_μB": 0, "structure_in_HSE06": "One Mg lies on a 7-fold site of Hf, with 7 O at 2.05 to 2.28 Å. One W lies on a 7-fold site of Hf, with 7 O at 1.85 to 2.21 Å. Those two atoms are 3.23 Å apart. Of the host's other atoms, these have drawn together: O–O from 2.79 to 1.46 Å. Of the host's other atoms, these have drawn apart: Hf–O from 2.14 to 3.04 Å.", "relaxation_energy_eV": {"HSE06": 0.9, "DD-r²SCAN": 0.94, "HISS": 0.98, "r²SCAN": 0.83}, "phonon_energy_meV": {"HSE06": 47, "DD-r²SCAN": 47, "HISS": 50, "r²SCAN": 46}, "Huang_Rhys_factor": {"HSE06": 17.0, "DD-r²SCAN": 17.0, "HISS": 17.0, "r²SCAN": 15.0}}, {"charge": 1, "net_spin_μB": 1, "structure_in_HSE06": "One Mg lies on a 7-fold site of Hf, with 7 O at 2.04 to 2.31 Å. One W lies on a 7-fold site of Hf, with 7 O at 1.92 to 2.23 Å. Those two atoms are 3.22 Å apart. Of the host's other atoms, these have drawn together: O–O from 2.79 to 1.46 Å. Of the host's other atoms, these have drawn apart: Hf–O from 2.14 to 3.04 Å.", "relaxation_energy_eV": {"HSE06": 0.94, "DD-r²SCAN": 0.98, "HISS": 1.02, "r²SCAN": 0.86}, "phonon_energy_meV": {"HSE06": 47, "DD-r²SCAN": 47, "HISS": 49, "r²SCAN": 45}, "Huang_Rhys_factor": {"HSE06": 17.0, "DD-r²SCAN": 18.0, "HISS": 18.0, "r²SCAN": 16.0}}], "electron_capture": {"reaction": "Mg_Hf–W_Hf(+2) + e⁻ → Mg_Hf–W_Hf(+1)", "centre": "attractive", "energy_released_eV": {"HSE06": 2.79, "DD-r²SCAN": 3.31, "HISS": 3.3, "r²SCAN": 2.25}, "barrier_rests_on_an_extended_curve_in": "DD-r²SCAN and r²SCAN", "Marcus's_barrier_eV": {"HSE06": 0.95, "DD-r²SCAN": 1.44, "HISS": 1.33, "r²SCAN": 0.58}, "emitted_light_eV": {"HSE06": 1.85, "DD-r²SCAN": 2.34, "HISS": 2.28, "r²SCAN": 1.39}, "its_width_at_0_K_eV": {"HSE06": 0.55, "DD-r²SCAN": 0.56, "HISS": 0.58, "r²SCAN": 0.53}, "absorbed_light_that_frees_the_carrier_eV": {"HSE06": 3.69, "DD-r²SCAN": 4.26, "HISS": 4.28, "r²SCAN": 3.08}, "doubts_on_the_cross_section": "An attractive centre often captures much faster through its hydrogen-like states.", "direct_multiphonon_cross_section_at_300_K_cm²": {"HSE06": 6.3e-21, "DD-r²SCAN": 3.1e-24, "HISS": 2.2e-23, "r²SCAN": 2.3e-18}, "its_range_among_the_hybrids_in_decades": 3.3, "in_HSE06": {"coupling_eV_per_u½Å": 0.03, "coupling_taken_at": "Mg_Hf–W_Hf(+1)", "Sommerfeld_factor_at_300_K": 21.0, "coefficient_at_300_K_cm³_per_s": 5.9e-14, "cross_section_cm²": {"150 K": 1.9e-21, "450 K": 4.3e-20}, "its_activation_energy_near_300_K_eV": 0.1}}, "hole_capture": {"reaction": "Mg_Hf–W_Hf(+1) + h⁺ → Mg_Hf–W_Hf(+2)", "centre": "repulsive", "energy_released_eV": {"HSE06": 2.93, "DD-r²SCAN": 3.27, "HISS": 3.27, "r²SCAN": 2.34}, "Marcus's_barrier_eV": {"HSE06": 1.1, "DD-r²SCAN": 1.39, "HISS": 1.3, "r²SCAN": 0.66}, "emitted_light_eV": {"HSE06": 2.03, "DD-r²SCAN": 2.32, "HISS": 2.29, "r²SCAN": 1.5}, "its_width_at_0_K_eV": {"HSE06": 0.53, "DD-r²SCAN": 0.54, "HISS": 0.55, "r²SCAN": 0.51}, "absorbed_light_that_frees_the_carrier_eV": {"HSE06": 3.87, "DD-r²SCAN": 4.24, "HISS": 4.29, "r²SCAN": 3.2}, "doubts_on_the_cross_section": "In HSE06 the capture releases over three times its relaxation energy, where one vibration gives far too little, and other routes usually take over. The coupling along the line is very weak, as it is where symmetry forbids it, so other vibrations, or a band just past the edge, may carry the capture.", "direct_multiphonon_cross_section_at_300_K_cm²": {"HSE06": "under 1e-24", "DD-r²SCAN": "under 1e-24", "HISS": "under 1e-24", "r²SCAN": "under 1e-24"}, "in_HSE06": {"coupling_eV_per_u½Å": 0.0009, "coupling_taken_at": "Mg_Hf–W_Hf(+2)", "Sommerfeld_factor_at_300_K": 0.0014}}, "agreement_between_methods": {"the_level_lies": {"in the gap's upper half": "HSE06 and r²SCAN", "in the gap's lower half": "DD-r²SCAN and HISS"}, "the_lower_barrier_on_the_curves_is": {"the electron's": "HSE06, DD-r²SCAN, HISS and r²SCAN"}, "the_electron's_capture_is": {"inverted": "HSE06, DD-r²SCAN, HISS and r²SCAN"}, "the_hole's_capture_is": {"inverted": "HSE06, DD-r²SCAN, HISS and r²SCAN"}, "range_of_λ_among_the_hybrids_as_percent_of_its_mean": 8}, "atoms_in_HSE06": {"orbital_that_takes_the_carrier": "By Löwdin's projections at x = 0.5 and one k-point, which can make like atoms differ, it has 68% on W1 (mostly d), and 1% on the half of the atoms that is furthest from the defect.", "bonds_and_near_distances_that_change_most_Å_from_+2_to_+1": ["Hf5–O4 2.403 → 2.273", "O4–W1 1.968 → 2.093", "Hf1–O1 2.271 → 2.186", "Hf4–O2 2.172 → 2.094", "O3–Hf2 2.304 → 2.231", "Hf3–O3 2.315 → 2.248"], "columns": "atom | place at x = 0, in Å from the defect's middle | move to x = 1, in Å | moments at x = 0 and 1, in μB | Bader charges likewise", "nearest_atoms": ["Mg1 | 1.08 1.18 0.21 | 0.00 -0.03 -0.02 | 0.00 0.00 | 1.77 1.77", "W1 | -1.08 -1.18 -0.21 | -0.01 0.00 -0.03 | 0.00 0.77 | 3.24 2.89", "O1 | -2.22 0.14 0.43 | 0.00 0.06 0.04 | 0.00 0.02 | -1.21 -1.26", "O2 | -2.63 -2.27 -0.49 | -0.03 -0.07 -0.02 | 0.00 0.03 | -1.25 -1.29", "O3 | 0.34 -0.22 -1.11 | 0.03 0.03 -0.08 | 0.00 0.02 | -1.31 -1.36", "O4 | -0.49 -2.58 1.03 | -0.01 -0.08 0.07 | 0.00 0.03 | -1.30 -1.35", "O5 | -1.80 -0.58 -2.02 | -0.03 0.03 -0.01 | 0.00 0.02 | -1.28 -1.29", "O6 | 2.85 0.21 0.55 | 0.01 0.01 -0.01 | 0.00 0.00 | -1.39 -1.39", "O7 | 2.27 2.84 0.33 | 0.00 -0.01 -0.01 | 0.00 0.00 | -0.77 -0.77", "O8 | -0.05 -0.24 1.37 | 0.03 0.00 -0.01 | 0.00 0.02 | -1.36 -1.38", "O10 | -0.41 2.46 1.25 | 0.00 0.01 0.00 | 0.00 0.00 | -1.43 -1.43", "O11 | 2.19 2.42 1.72 | 0.00 0.00 -0.01 | 0.00 0.00 | -0.79 -0.79", "Hf1 | -1.48 0.98 2.41 | 0.00 -0.02 -0.02 | 0.00 0.01 | 2.78 2.78", "Hf2 | -0.63 0.97 -2.82 | 0.01 -0.01 0.01 | 0.00 0.01 | 2.79 2.78", "Hf3 | 1.59 -1.67 -2.42 | -0.02 0.02 0.02 | 0.00 0.01 | 2.77 2.77", "Hf4 | -3.96 -3.83 0.23 | 0.02 0.01 -0.01 | 0.00 0.01 | 2.79 2.78"]}, "curves_in_HSE06": {"columns": "x | Q in u½Å | the cell's energy in eV above its own minimum, of Mg_Hf–W_Hf(+2) | of Mg_Hf–W_Hf(+1). Brackets mark a point that the curve leaves out, as one charge's electrons are changing their state there or before it, and a dash one that wasn't obtained.", "points": ["-1.89 | -2.96 | 2.619 | –", "-1.41 | -2.22 | 1.415 | (3.543)", "-0.94 | -1.48 | 0.612 | 2.514", "-0.47 | -0.74 | 0.146 | 1.422", "0.00 | 0.00 | 0.000 | 0.652", "0.25 | 0.39 | 0.040 | 0.365", "0.50 | 0.79 | 0.158 | 0.161", "0.75 | 1.18 | 0.352 | 0.040", "1.00 | 1.57 | 0.619 | 0.000", "1.47 | 2.30 | 1.311 | 0.138", "1.97 | 3.10 | 2.337 | 0.599", "2.49 | 3.90 | 3.674 | 1.402", "3.02 | 4.75 | 5.384 | 2.605"]}, "host_crystal": {"primitive_cell_Å": ["5.1136 0.0000 -0.0068", "0.0000 5.1816 0.0000", "-0.8647 0.0000 5.2237"], "supercell_matrix": [[-1, 2, -1], [1, 2, 1], [2, -1, -1]], "nearest_image_Å": 12.4, "means_over_directions_in_r²SCAN": {"optical_permittivity": 4.55, "static_permittivity": 17.6, "mean_longitudinal_optical_phonon_meV": 83}, "masses_of_one_band_and_valley_in_HSE06": {"electron": {"density_of_states": 1.6, "harmonic_mean": 1.3}, "hole": {"density_of_states": 3.1, "harmonic_mean": 2.7}}}, "notes_on_the_results": {"notes_with_values_in_HSE06_unless_they_name_another_method": ["This Mg_Hf–W_Hf(+1) lies 1.81 eV above the lowest that was found at that charge, and so is metastable. The level between the two charges' lowest states is at 1.13 eV from the valence band's edge.", "Mg_Hf–W_Hf(+1) is never the lowest charge (a negative U), by at least 0.23 eV: +2 and 0 are equal at 0.89 eV from the valence band's edge."]}, "run_times": ["HSE06 relaxation and search for lower electronic states in our DFT code, 4 runs (144 atoms): 38 to 112 s each on one H100.", "HSE06 in our DFT code: both charges' relaxations, the points of both curves, and the searches for lower electronic states (144 atoms): 272 s on one H100.", "HSE06 relaxation of the perfect supercell, and band edges in the primitive cell, in our DFT code (144 atoms): 19 s on one H200.", "HSE06 electron–phonon couplings with the band edges in our DFT code (144 atoms): 179 s on one H100.", "DD-r²SCAN in our DFT code: both charges' relaxations, the points of both curves, and the searches for lower electronic states (144 atoms): 348 s on one H100.", "DD-r²SCAN relaxation of the perfect supercell, and band edges in the primitive cell, in our DFT code (144 atoms): 17 s on one H200.", "HISS in our DFT code: both charges' relaxations, the points of both curves, and the searches for lower electronic states (144 atoms): 331 s on one H100.", "HISS relaxation of the perfect supercell, and band edges in the primitive cell, in our DFT code (144 atoms): 49 s on one H200.", "r²SCAN in our DFT code: both charges' relaxations, the points of both curves, and the searches for lower electronic states (144 atoms): 1,537 s on 32 vCPUs (AMD EPYC 9755).", "r²SCAN relaxation of the perfect supercell, and band edges in the primitive cell, in our DFT code (144 atoms): 20 s on 32 vCPUs (AMD EPYC)."]}